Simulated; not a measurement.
{"material": "amorphous Al₆₇Si₂₁Y₁₂ oxide", "family": "amorphous high-κ oxides", "design": {"base": "Al", "second": "Y", "second_percent": 12, "third": "Si", "third_percent": 21, "fourth": null, "fourth_percent": 0, "nitrogen": 0}, "nominal_atomic_percent": {"Al": 25.72, "O": 61.61, "Si": 8.06, "Y": 4.61}, "method": "One cell of this glass, which learned potentials quenched from the melt and DFT then relaxed. One cell's values scatter about the glass's. Springs kept the hot anions from pairing. So fast a quench leaves more disorder than a real glass has, and the composition may really crystallise or unmix. VASP then calculated the cells in r²SCAN+rVV10 at one k-point, without spin. A cell counts as relaxed if no force is over 0.15 eV/Å. A learned potential proposes how the ions follow a strain or a field, and directions in which it slides are pinned. That can leave one cell's modulus a fifth too high. The moduli are Voigt's averages, an upper bound. Neighbours are counted within 1.32 times the cation's usual distance to its three nearest anions, and their means are over the cations. The mean bond length averages each kind of bond's median. The formation energy is from the elements' crystals and molecules, whose runs had their own cutoff and k-meshes, with no correction. The electrons' responses are plain r²SCAN's. The spectrum is of independent electrons on a finer mesh, with the empty bands raised by HSE06's shift. Tauc's line is fitted where α is 30,000 to 200,000 per cm, and no gap is given where it ends well below the cells' lowest transitions. The index is at 633 nm, from ε∞ in a finite field, with that spectrum's dispersion.", "check_against_measurements": {"summary": "Against measurements on dense films and bulk glasses of oxides and oxynitrides, this method's mean error, and its root-mean-square error in a change, were: density 1% low and 5% (45 cases); Young's modulus 18% low and 21% (29 cases); index 1% high and 3% (34 cases); dielectric constant κ 3% low and 37% (76 cases); Tauc gap 13% low and 23% (31 cases, and 1 with no value). Over amorphous materials of all sorts, they were 1% high and 2% for 50 bond lengths, and 1% high and 13% for 53 coordination numbers. No formation energy or thermal conductivity was compared.", "properties": {"density": {"bar": "met", "least_change_taken_as_resolved": "12%"}, "Young's modulus": {"bar": "missed, with an error in a change of 21% (23% among films), against a bar of 11% and 64% for predicting no change", "least_change_taken_as_resolved": "26%"}, "refractive index": {"bar": "missed, with an error in a change of 4.1% among films, against a bar of 3.5% and 19% for predicting no change", "least_change_taken_as_resolved": "7%"}, "dielectric constant κ": {"bar": "missed, with an error in a change of 37% (45% among films), against a bar of 15% and 90% for predicting no change", "least_change_taken_as_resolved": "57%"}, "Tauc gap": {"bar": "missed, with an error in a change of 23%, against a bar of 9% and 39% for predicting no change", "least_change_taken_as_resolved": "26%"}, "mean bond length": {"bar": "missed, with an error in a change of 2.7% among films, against a bar of 2% and 22% for predicting no change", "least_change_taken_as_resolved": "4%"}, "mean coordination number": {"bar": "missed, with an error in a change of 13% (15% among films), against a bar of 10% and 69% for predicting no change", "least_change_taken_as_resolved": "17%"}}}, "atoms_in_the_cell": {"Al": 26, "O": 61, "Si": 8, "Y": 4}, "density_g_per_cm3": 3.359, "youngs_modulus_gpa": 134.397, "mean_coordination": 4.789, "mean_bond_length_angstrom": 1.869, "formation_energy_ev_per_atom": -3.225, "static_dielectric_constant": 9.269, "refractive_index": 1.693, "tauc_gap_ev": 6.142, "bulk_modulus_gpa": 91.492, "shear_modulus_gpa": 53.537, "electronic_dielectric_constant": 2.824, "hse06_gap_between_levels_at_gamma_ev": 5.474, "failures": [], "structure_from_the_learned_potential": {"cubic_cell_side_angstrom": 10.389, "positions_angstrom": {"Al": [[9.141, 5.867, 8.078], [1.912, 0.773, 2.251], [0.702, 8.52, 1.452], [1.791, 9.372, 8.352], [3.673, 9.095, 0.43], [8.306, 1.386, 9.707], [0.248, 7.542, 3.972], [2.245, 1.436, 9.811], [1.608, 5.554, 5.461], [2.974, 7.922, 4.164], [7.336, 1.222, 4.641], [0.89, 2.522, 4.68], [6.408, 7.059, 7.427], [0.217, 7.72, 6.66], [1.48, 5.884, 8.365], [2.724, 4.674, 3.105], [7.758, 8.371, 4.905], [7.432, 4.998, 1.146], [0.105, 1.842, 7.45], [6.148, 7.068, 10.073], [6.295, 9.958, 8.849], [4.422, 2.884, 4.927], [4.334, 4.623, 10.276], [2.472, 0.491, 5.527], [5.454, 2.932, 2.4], [4.155, 0.95, 7.558]], "O": [[8.393, 4.427, 4.504], [6.881, 7.172, 5.789], [7.537, 7.004, 0.858], [5.761, 1.945, 4.119], [5.121, 10.168, 10.22], [2.074, 7.632, 0.672], [9.14, 1.472, 0.834], [3.925, 1.645, 9.237], [4.739, 3.061, 0.633], [8.113, 10.037, 9.191], [3.099, 6.052, 4.231], [9.23, 7.811, 7.929], [10.384, 3.204, 3.23], [0.193, 5.757, 4.129], [10.077, 8.676, 10.354], [1.524, 7.51, 5.416], [10.19, 3.185, 6.064], [1.511, 7.688, 8.069], [3.688, 1.799, 6.059], [1.77, 2.017, 1.001], [2.559, 5.169, 7.045], [8.161, 3.859, 10.37], [0.122, 10.014, 8.091], [8.291, 4.576, 7.099], [0.009, 5.338, 9.281], [4.683, 7.876, 3.485], [7.419, 7.521, 3.362], [6.276, 8.242, 8.696], [3.785, 5.431, 1.584], [5.665, 1.259, 1.73], [1.593, 8.206, 3.05], [6.937, 9.903, 4.739], [9.747, 7.678, 2.356], [4.646, 7.672, 0.309], [7.389, 6.101, 8.578], [5.959, 5.297, 10.37], [0.877, 1.13, 5.974], [2.818, 10.214, 7.261], [7.7, 2.306, 5.938], [2.336, 9.986, 9.885], [8.634, 1.139, 3.447], [0.192, 5.923, 6.847], [5.727, 0.334, 7.44], [4.647, 4.166, 8.454], [4.782, 6.495, 7.253], [0.306, 10.259, 2.108], [6.412, 4.442, 2.509], [3.284, 10.088, 1.877], [2.683, 5.423, 9.752], [9.046, 5.027, 1.994], [1.985, 3.942, 4.693], [3.351, 9.591, 4.737], [1.204, 2.28, 8.745], [6.57, 1.706, 9.627], [8.085, 9.566, 1.789], [2.054, 1.358, 3.873], [8.991, 2.168, 8.359], [1.437, 5.117, 1.755], [4.901, 4.353, 5.803], [4.015, 3.468, 3.301], [9.518, 8.255, 5.211]], "Si": [[2.46, 6.08, 0.875], [4.196, 5.023, 7.141], [8.187, 7.947, 2.007], [9.453, 9.086, 8.959], [9.614, 4.614, 3.432], [5.176, 1.472, 0.126], [9.12, 0.446, 2.099], [8.637, 3.6, 5.885]], "Y": [[10.358, 3.666, 0.508], [5.032, 10.012, 3.364], [6.928, 3.813, 8.629], [5.636, 6.065, 4.046]]}}, "structure_relaxed_by_dft": {"cubic_cell_side_angstrom": 10.373, "positions_angstrom": {"Al": [[9.113, 5.869, 8.071], [1.917, 0.771, 2.252], [0.706, 8.506, 1.452], [1.801, 9.346, 8.336], [3.673, 9.069, 0.421], [8.301, 1.407, 9.699], [0.243, 7.535, 3.966], [2.239, 1.437, 9.796], [1.598, 5.553, 5.458], [2.965, 7.916, 4.16], [7.321, 1.214, 4.649], [0.889, 2.519, 4.67], [6.376, 7.067, 7.398], [0.206, 7.717, 6.654], [1.47, 5.867, 8.357], [2.719, 4.668, 3.115], [7.726, 8.339, 4.889], [7.426, 4.98, 1.13], [0.104, 1.845, 7.43], [6.158, 7.044, 10.018], [6.302, 9.968, 8.839], [4.423, 2.888, 4.933], [4.333, 4.607, 10.264], [2.472, 0.495, 5.52], [5.453, 2.918, 2.405], [4.155, 0.956, 7.546]], "O": [[8.376, 4.431, 4.5], [6.835, 7.136, 5.756], [7.541, 6.989, 0.831], [5.752, 1.948, 4.125], [5.12, 10.143, 10.211], [2.081, 7.626, 0.672], [9.136, 1.477, 0.841], [3.921, 1.634, 9.228], [4.716, 3.046, 0.65], [8.112, 10.035, 9.19], [3.09, 6.051, 4.241], [9.202, 7.795, 7.923], [10.367, 3.197, 3.221], [0.192, 5.752, 4.121], [10.068, 8.664, 10.345], [1.511, 7.506, 5.409], [10.176, 3.185, 6.052], [1.506, 7.667, 8.065], [3.675, 1.812, 6.061], [1.768, 2.013, 1.003], [2.547, 5.162, 7.038], [8.159, 3.827, 10.343], [0.131, 9.979, 8.06], [8.281, 4.578, 7.098], [10.372, 5.333, 9.273], [4.661, 7.865, 3.454], [7.394, 7.506, 3.337], [6.285, 8.255, 8.662], [3.796, 5.428, 1.595], [5.67, 1.249, 1.739], [1.593, 8.193, 3.043], [6.92, 9.878, 4.74], [9.736, 7.665, 2.354], [4.639, 7.639, 0.262], [7.347, 6.102, 8.56], [5.96, 5.27, 10.356], [0.869, 1.124, 5.958], [2.823, 10.201, 7.25], [7.676, 2.31, 5.937], [2.33, 9.972, 9.871], [8.624, 1.131, 3.46], [0.185, 5.918, 6.837], [5.735, 0.363, 7.423], [4.634, 4.143, 8.444], [4.743, 6.505, 7.301], [0.314, 10.244, 2.112], [6.419, 4.42, 2.495], [3.285, 10.072, 1.869], [2.678, 5.4, 9.744], [9.034, 5.029, 1.98], [1.977, 3.941, 4.696], [3.35, 9.576, 4.738], [1.206, 2.281, 8.723], [6.561, 1.697, 9.619], [8.078, 9.554, 1.775], [2.066, 1.367, 3.869], [8.974, 2.151, 8.324], [1.445, 5.107, 1.763], [4.899, 4.366, 5.803], [4.024, 3.482, 3.312], [9.484, 8.234, 5.204]], "Si": [[2.468, 6.075, 0.881], [4.183, 5.023, 7.144], [8.177, 7.932, 1.989], [9.44, 9.074, 8.951], [9.595, 4.611, 3.422], [5.165, 1.464, 0.135], [9.113, 0.448, 2.103], [8.621, 3.6, 5.881]], "Y": [[10.354, 3.659, 0.514], [5.029, 9.99, 3.358], [6.91, 3.795, 8.605], [5.6, 6.036, 3.987]]}}, "run_times": ["melt and quench on the learned potential PET-MAD-S 1.6 (with VASP's single points, to correct its pressure), 6 runs (99 atoms): 5,146 to 5,903 s each on 4 vCPUs (AMD EPYC).", "r²SCAN+rVV10 relaxation in VASP, 6 runs (99 atoms): 184 to 387 s each on 16 vCPUs (AMD EPYC, Intel Xeon).", "r²SCAN response to a field in VASP, 4 runs (99 atoms): 647 to 1,257 s each on 16 vCPUs (AMD EPYC, Intel Xeon).", "r²SCAN+rVV10 force constants in VASP, 4 runs (99 atoms): 446 to 618 s each on 16 vCPUs (AMD EPYC, Intel Xeon).", "r²SCAN+rVV10 elastic constants in VASP, 6 runs (99 atoms): 542 to 1,363 s each on 16 vCPUs (AMD EPYC, Intel Xeon).", "HSE06 levels in VASP, 4 runs (99 atoms): 88 to 236 s each on 16 vCPUs (AMD EPYC, Intel Xeon).", "r²SCAN optical spectrum in VASP, 4 runs (99 atoms): 543 to 859 s each on 16 vCPUs (AMD EPYC)."]}